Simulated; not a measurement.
{"subject": "Diffusion of Re along the coincidence interface of Cu(111) with N-terminated WC-type TaN(0001)", "series": ["Solutes and the host's own atoms diffusing along the coincidence interface of Cu(111) with N-terminated WC-type TaN(0001), in which the moving element changes", "Diffusion of Re along interfaces of Cu (fcc), in which the liner or cap changes"], "method": "Plane-wave PAW r²SCAN, at a cutoff of 510 eV, with no spin–orbit coupling, zero-point energy, tunnelling or entropy. The periodic cell has 147 sites and one defect, 8.8 Å from its images. Its size is fixed, as are the atoms at its second interface, 14.0 Å away through the Cu and 9.9 Å on the other side. The perfect crystal's cell has 108 sites, and meshes that are about as dense. A learned potential proposed the defect's forms and the hops between them, some of several atoms at once, from 4.5 Å into the Cu, where heights are negative, to 1.0 Å beyond the interface. The guest wasn't tried on the sites of the TaN or inside that, where it may lie lower. An optimiser of ours then relaxed on r²SCAN's forces the forms that might be lowest, and the forms and saddles of the lowest routes, aiming at 0.03 eV/Å, on 6 k-points and with a Gaussian smearing of 0.25 eV. It passed by those of the host's hops that the potential, corrected by the case's DFT results, put about 0.3 eV or more under their route's top. Hops in which atoms pass from site to site in a ring round the cell were left out. Each relaxed hop was traced from end to end, in steps that move no atom by more than about 1 Å, so a short one may have no points but its ends and its top. No frequencies were calculated. Each energy is a single point on 35 k-points, with a search for lower electronic states, extrapolated from a smearing of 0.15 eV. There the program solves a few k-points and interpolates to the rest, and the search's trials take a coarser mesh. The other methods are such single points on r²SCAN's deciding structures, on 35 k-points, scaled to their own volume of Cu: PBEsol (480 eV, lengths × 0.9964) and RPBE (480 eV, lengths × 1.0269). Lengths, charges and moments are r²SCAN's. A route is a chain of hops that carries Re on without end, at least partly along the named direction, and its migration barrier is its highest point over that defect's lowest form. A guest and its vacancy or extra atom travel together, within about half the cell's width, so routes on which they part are left out. Each activation energy counts from the lowest state in its own cell, so where the interface binds the mover it can have a higher one than the crystal and still carry more. An activation energy adds the cost of forming that defect from the lowest state of Re in the same cell, with the host's atoms taken from or given to the perfect crystal.", "known_errors": "In random cases without a gap, a second search, twice as hard and on another potential, changed the easiest direction's value by 0.03 eV on average (2% of the mean value), and by over 0.1 eV in 4 of 32, and the other direction's by 0.02 eV on average (1% of the mean value), and by over 0.1 eV in 3 of 32. In tests, mostly of metals' grain boundaries, a new search in a cell of about twice the area changed the easiest direction's value by 0.15 eV on average (8% of the mean value), and by over 0.1 eV in 7 of 12, and the other direction's by 0.13 eV on average (6% of the mean value), and by over 0.1 eV in 3 of 11. One ordered boundary or interface at 0 K isn't a real one, which is more disordered and has many routes.", "lab_check": "This sort missed its lab check, of activation energies along wires' interfaces. Differences between liners or caps were off by 0.39 eV, or 128% of their measured size. Real liners and caps are often amorphous, and ours are crystals.", "clean_interface": {"method": "r²SCAN", "surface_cells_of_wire_and_partner": [4, 3], "angle_between_their_shortest_lattice_vectors_deg": 30.0, "wire_strain_percent": 0, "partner_principal_strains_percent": [-0.6, -0.6], "wire_thickness_A": 14.0, "partner_thickness_A": 9.9, "wire_atoms_in_a_full_layer": 12, "wire_atoms_added_at_the_interface": 0, "wires_outer_layers": [{"atoms": 12, "spacing_from_the_partners_first_layer_A": 1.65}], "pairs_across_the_interface": {"Cu-N": {"shortest_A": 1.88, "within_2.44_A": {"pairs_per_nm2": 31.6, "mean_A": 2.1}}, "Cu-Ta": {"shortest_A": 2.92, "within_3.62_A": {"pairs_per_nm2": 40.6, "mean_A": 3.34}}}, "work_of_parting_one_layer_within_the_wire_J_m2": 3.32, "found_by": "learned potentials' searches over translations and the number of the wire's atoms, with the lowest forms relaxed in r²SCAN. The orientation and termination were chosen, and the interface was kept sharp."}, "doubts": ["Some of these results are doubtful; see the notes after them."], "in_the_perfect_crystal": [{"defect": "Re on a site", "searched": {"PET-MAD": {"starts": 5, "forms": 1}, "r²SCAN": {"forms": 1}}, "forms": [{"form": "A", "Re": {"neighbours_A": {"Cu": [2.56, 2.56, 2.56, 2.56, 2.56, 2.56, 2.56, 2.56, 2.56, 2.56, 2.56, 2.56]}, "next_atom_beyond_those_A": 3.58, "Voronoi_volume_A3": 11.8, "from_the_nearest_Cu_site_A": 0.0, "Bader_charge_e": 0.0, "moment_muB": 0.0}, "over_the_lowest_form_eV": {"r²SCAN": 0.0}}], "lowest_form_over_the_lowest_state_of_Re_here_eV": {"r²SCAN": 0.0, "PBEsol": 0.0, "RPBE": 0.0}}, {"defect": "Re in place of Cu, with one Cu vacancy", "searched": {"PET-MAD": {"starts": 20, "forms": 6, "paths": 9}, "r²SCAN": {"forms": 6, "paths": 1}}, "forms": [{"form": "A", "Re": {"neighbours_A": {"Cu": [2.55, 2.55, 2.55, 2.55, 2.55, 2.55, 2.55, 2.55, 2.56, 2.56, 2.56, 2.56]}, "next_atom_beyond_those_A": 3.58, "Voronoi_volume_A3": 11.8, "from_the_nearest_Cu_site_A": 0.01, "Bader_charge_e": -0.01, "moment_muB": 0.0}, "emptiest_Cu_site_before_it_was_emptied": {"neighbours_A": {"Cu": [2.53, 2.53, 2.53, 2.53, 2.53, 2.53, 2.53, 2.53, 2.53, 2.53, 2.53, 2.53]}, "next_atom_beyond_those_A": 3.58, "Voronoi_volume_A3": 11.4}, "nearest_atom_to_that_site_now_A": 2.49, "Re_to_that_A": 3.57, "over_the_lowest_form_eV": {"r²SCAN": 0.0}}, {"form": "B", "Re": {"neighbours_A": {"Cu": [2.55, 2.55, 2.56, 2.56, 2.56, 2.56, 2.56, 2.56, 2.56, 2.56, 2.56, 2.56]}, "next_atom_beyond_those_A": 3.57, "Voronoi_volume_A3": 11.8, "from_the_nearest_Cu_site_A": 0.01, "Bader_charge_e": -0.0, "moment_muB": 0.0}, "emptiest_Cu_site_before_it_was_emptied": {"neighbours_A": {"Cu": [2.53, 2.53, 2.53, 2.53, 2.53, 2.53, 2.53, 2.53, 2.53, 2.53, 2.53, 2.53]}, "next_atom_beyond_those_A": 3.58, "Voronoi_volume_A3": 11.4}, "nearest_atom_to_that_site_now_A": 2.49, "Re_to_that_A": 5.65, "over_the_lowest_form_eV": {"r²SCAN": 0.07}}, {"form": "C", "Re": {"neighbours_A": {"Cu": [2.52, 2.52, 2.52, 2.52, 2.55, 2.55, 2.58, 2.58, 2.58, 2.58, 2.58]}, "next_atom_beyond_those_A": 3.5, "Voronoi_volume_A3": 12.7, "from_the_nearest_Cu_site_A": 0.07, "Bader_charge_e": 0.03, "moment_muB": 0.0}, "emptiest_Cu_site_before_it_was_emptied": {"neighbours_A": {"Cu": [2.53, 2.53, 2.53, 2.53, 2.53, 2.53, 2.53, 2.53, 2.53, 2.53, 2.53, 2.53]}, "next_atom_beyond_those_A": 3.58, "Voronoi_volume_A3": 11.4}, "nearest_atom_to_that_site_now_A": 2.46, "Re_to_that_A": 2.46, "over_the_lowest_form_eV": {"r²SCAN": 0.14}}], "lowest_form_over_the_lowest_state_of_Re_here_eV": {"r²SCAN": 1.13, "PBEsol": 1.23, "RPBE": 0.98}, "main_hops": [{"hop": 1, "between_forms": ["C", "C"], "atoms_that_move_A": [["Re", 2.4]], "Re_at_the_top": {"neighbours_A": {"Cu": [2.42, 2.42, 2.42, 2.42, 2.71, 2.72, 2.72, 2.72]}, "next_atom_beyond_those_A": 3.28, "Voronoi_volume_A3": 14.8, "Bader_charge_e": 0.11, "moment_muB": 1.22}, "top_over_its_two_ends_eV": {"r²SCAN": [1.23, 1.23]}, "top_over_the_lowest_form_eV": {"r²SCAN": 1.37}}], "lowest_route_in_any_direction": {"hops_in_a_repeat": 5, "repeat_A": 2.53, "highest_hop": 1, "migration_barrier_eV": {"r²SCAN": 1.37, "PBEsol": 1.4, "RPBE": 1.36}}}, {"defect": "Re as an interstitial, or on a site beside an interstitial Cu atom", "not_calculated": "The learned potential put this defect's forms, and any routes that it found, over 1 eV above another's."}], "at_the_interface": [{"defect": "Re on a site", "searched": {"PET-MAD": {"starts": 20, "forms": 4}, "r²SCAN": {"forms": 1}}, "forms": [{"form": "A", "Re": {"height_A": -0.59, "neighbours_A": {"N": [1.98, 1.99]}, "next_atom_beyond_those_A": 2.54, "Voronoi_volume_A3": 11.0, "from_the_nearest_Cu_site_A": 0.23, "Bader_charge_e": 0.78, "moment_muB": -0.0}, "over_the_lowest_form_eV": {"r²SCAN": 0.0}}], "lowest_form_over_the_lowest_state_of_Re_here_eV": {"r²SCAN": 0.0, "PBEsol": 0.0, "RPBE": 0.31}}, {"defect": "Re in place of Cu, with one Cu vacancy", "searched": {"PET-MAD": {"starts": 96, "forms": 71, "paths": 121}, "r²SCAN": {"forms": 16, "paths": 6}}, "forms": [{"form": "A", "Re": {"height_A": -0.21, "neighbours_A": {"N": [1.95, 1.96, 2.02]}, "next_atom_beyond_those_A": 2.56, "Voronoi_volume_A3": 11.2, "from_the_nearest_Cu_site_A": 0.93, "Bader_charge_e": 1.08, "moment_muB": 0.0}, "emptiest_Cu_site_before_it_was_emptied": {"height_A": -0.77, "neighbours_A": {"N": [2.13, 2.14]}, "next_atom_beyond_those_A": 2.48, "Voronoi_volume_A3": 10.9}, "nearest_atom_to_that_site_now_A": 2.02, "Re_to_that_A": 4.74, "over_the_lowest_form_eV": {"r²SCAN": 0.0}}, {"form": "B", "Re": {"height_A": -0.22, "neighbours_A": {"N": [1.92, 1.95, 2.05]}, "next_atom_beyond_those_A": 2.52, "Voronoi_volume_A3": 11.6, "from_the_nearest_Cu_site_A": 0.89, "Bader_charge_e": 1.11, "moment_muB": -0.0}, "emptiest_Cu_site_before_it_was_emptied": {"height_A": -0.77, "neighbours_A": {"N": [2.13, 2.14]}, "next_atom_beyond_those_A": 2.48, "Voronoi_volume_A3": 10.9}, "nearest_atom_to_that_site_now_A": 2.13, "Re_to_that_A": 2.34, "over_the_lowest_form_eV": {"r²SCAN": 0.02}}, {"form": "C", "Re": {"height_A": -0.24, "neighbours_A": {"N": [1.93, 1.95, 2.07]}, "next_atom_beyond_those_A": 2.51, "Voronoi_volume_A3": 11.8, "from_the_nearest_Cu_site_A": 0.85, "Bader_charge_e": 1.11, "moment_muB": 0.0}, "emptiest_Cu_site_before_it_was_emptied": {"height_A": -0.77, "neighbours_A": {"N": [2.13, 2.14]}, "next_atom_beyond_those_A": 2.48, "Voronoi_volume_A3": 10.9}, "nearest_atom_to_that_site_now_A": 2.16, "Re_to_that_A": 2.31, "over_the_lowest_form_eV": {"r²SCAN": 0.09}}, {"form": "D", "Re": {"height_A": -0.22, "neighbours_A": {"N": [1.97, 1.98, 2.03]}, "next_atom_beyond_those_A": 2.63, "Voronoi_volume_A3": 11.1, "from_the_nearest_Cu_site_A": 0.92, "Bader_charge_e": 1.04, "moment_muB": 0.0}, "emptiest_Cu_site_before_it_was_emptied": {"height_A": -0.77, "neighbours_A": {"N": [2.13, 2.14]}, "next_atom_beyond_those_A": 2.48, "Voronoi_volume_A3": 10.9}, "nearest_atom_to_that_site_now_A": 1.81, "Re_to_that_A": 4.35, "over_the_lowest_form_eV": {"r²SCAN": 0.1}}, {"form": "E", "Re": {"height_A": -0.58, "neighbours_A": {"N": [1.96, 1.98]}, "next_atom_beyond_those_A": 2.5, "Voronoi_volume_A3": 11.3, "from_the_nearest_Cu_site_A": 0.22, "Bader_charge_e": 0.84, "moment_muB": 0.0}, "emptiest_Cu_site_before_it_was_emptied": {"height_A": -0.77, "neighbours_A": {"N": [2.13, 2.14]}, "next_atom_beyond_those_A": 2.48, "Voronoi_volume_A3": 10.9}, "nearest_atom_to_that_site_now_A": 2.09, "Re_to_that_A": 2.58, "over_the_lowest_form_eV": {"r²SCAN": 0.3}}, {"form": "F", "Re": {"height_A": -0.96, "neighbours_A": {"N": [1.85]}, "next_atom_beyond_those_A": 2.48, "Voronoi_volume_A3": 12.1, "from_the_nearest_Cu_site_A": 0.25, "Bader_charge_e": 0.54, "moment_muB": 0.91}, "emptiest_Cu_site_before_it_was_emptied": {"height_A": -0.77, "neighbours_A": {"N": [2.13, 2.14]}, "next_atom_beyond_those_A": 2.48, "Voronoi_volume_A3": 10.9}, "nearest_atom_to_that_site_now_A": 2.18, "Re_to_that_A": 2.23, "over_the_lowest_form_eV": {"r²SCAN": 1.55}}, {"form": "G", "Re": {"height_A": -0.98, "neighbours_A": {"N": [1.84]}, "next_atom_beyond_those_A": 2.48, "Voronoi_volume_A3": 11.8, "from_the_nearest_Cu_site_A": 0.07, "Bader_charge_e": 0.53, "moment_muB": 0.76}, "emptiest_Cu_site_before_it_was_emptied": {"height_A": -0.77, "neighbours_A": {"N": [2.13, 2.14]}, "next_atom_beyond_those_A": 2.48, "Voronoi_volume_A3": 10.9}, "nearest_atom_to_that_site_now_A": 2.15, "Re_to_that_A": 2.52, "over_the_lowest_form_eV": {"r²SCAN": 1.69}}], "lowest_form_over_the_lowest_state_of_Re_here_eV": {"RPBE": 0.0}, "main_hops": [{"hop": 1, "between_forms": ["C", "E"], "atoms_that_move_A": [["Re", 2.35]], "Re_at_the_top": {"height_A": -0.69, "neighbours_A": {"N": [1.94, 2.17], "Cu": [2.37, 2.5, 2.56]}, "next_atom_beyond_those_A": 2.71, "Voronoi_volume_A3": 13.3, "Bader_charge_e": 0.88, "moment_muB": 1.7}, "top_over_its_two_ends_eV": {"r²SCAN": [1.8, 1.59]}, "top_over_the_lowest_form_eV": {"r²SCAN": 1.89}}, {"hop": 2, "between_forms": ["F", "G"], "atoms_that_move_A": [["Cu", 2.51]], "Cu_at_the_top": {"height_A": -0.94, "neighbours_A": {"N": [1.88]}, "next_atom_beyond_those_A": 2.29, "Voronoi_volume_A3": 13.7, "Bader_charge_e": 0.32, "moment_muB": -0.0}, "top_over_its_two_ends_eV": {"r²SCAN": [0.61, 0.47]}, "top_over_the_lowest_form_eV": {"r²SCAN": 2.16}}], "lowest_route_along_[-101]": {"hops_in_a_repeat": 15, "repeat_A": {"[-101]": 2.53, "[1-21]": 4.38}, "highest_hop": 2, "migration_barrier_eV": {"r²SCAN": 2.16, "PBEsol": 2.35, "RPBE": 1.9}}, "lowest_route_along_[1-21]": {"hops_in_a_repeat": 15, "repeat_A": {"[-101]": 2.53, "[1-21]": 4.38}, "highest_hop": 2, "migration_barrier_eV": {"r²SCAN": 2.16, "PBEsol": 2.35, "RPBE": 1.9}}}, {"defect": "Re as an interstitial, or on a site beside an interstitial Cu atom", "not_calculated": "The learned potential put this defect's forms, and any routes that it found, over 1 eV above another's."}], "result": {"in the perfect crystal": {"carried_in_r²SCAN_by": "Re in place of Cu, with one Cu vacancy", "activation_energy_eV": {"r²SCAN": 2.51, "PBEsol": 2.63, "RPBE": 2.33}}, "along [-101]": {"carried_in_r²SCAN_by": "Re in place of Cu, with one Cu vacancy", "activation_energy_eV": {"r²SCAN": 2.25, "PBEsol": 2.5, "RPBE": 1.9}}, "along [1-21]": {"carried_in_r²SCAN_by": "Re in place of Cu, with one Cu vacancy", "activation_energy_eV": {"r²SCAN": 2.25, "PBEsol": 2.5, "RPBE": 1.9}}, "segregation_energy_eV_negative_if_bound": {"r²SCAN": -0.93, "PBEsol": -1.01, "RPBE": -1.22}, "easiest_top_over_the_lowest_state_in_the_perfect_crystal_eV": {"r²SCAN": 1.32, "PBEsol": 1.49, "RPBE": 0.68}, "easiest_direction_less_the_perfect_crystal_eV": {"r²SCAN": -0.26, "PBEsol": -0.13, "RPBE": -0.43}, "agreement": "The methods agree on the sign. In r²SCAN, PBEsol and RPBE the activation energy is lower along the interface. They span 0.30 eV, or 70% of the largest.", "with_the_segregation_energy_counted": {"about": "That difference plus the segregation energy is the change in the activation energy of the flux of Re, while it's dilute and in equilibrium with the perfect crystal. A strongly bound one soon fills its sites, and then gains less.", "easiest_direction_less_the_perfect_crystal_eV": {"r²SCAN": -1.19, "PBEsol": -1.14, "RPBE": -1.65}, "agreement": "The methods agree on the sign. In r²SCAN, PBEsol and RPBE that flux has a lower activation energy along the interface. They span 0.51 eV, or 31% of the largest."}, "log10_rates": {"about": "The common logarithm of (kT/h) exp(−E/kT), per second, with that activation energy as E. The prefactor is assumed, and entropies and correlation are left out, so it may be off by a few powers of ten.", "at_100_C": {"easiest direction": {"r²SCAN": -17.5, "PBEsol": -20.9, "RPBE": -12.8, "spread": 8.1}, "perfect crystal": {"r²SCAN": -21.0, "PBEsol": -22.6, "RPBE": -18.6, "spread": 4.0}}, "at_400_C": {"easiest direction": {"r²SCAN": -3.7, "PBEsol": -5.6, "RPBE": -1.1, "spread": 4.5}, "perfect crystal": {"r²SCAN": -5.6, "PBEsol": -6.5, "RPBE": -4.3, "spread": 2.2}}}}, "structures": {"of": "Re in place of Cu, with one Cu vacancy, at the interface, relaxed in r²SCAN", "cell_A": [[7.5849, 4.3791, 0.0], [-7.5849, 4.3791, 0.0], [0.0, 0.0, 23.9352]], "interface_at_z_A": 11.97, "symbols": "Ta Ta Ta N N N Ta Ta Ta N N N Ta Ta Ta N N N Cu Cu Cu Cu Cu Cu Cu Cu Cu Cu Cu Cu N N N Ta Ta Ta N N N Ta Ta Ta N N N N N N Ta Ta Ta N N N Ta Ta Ta N N N N N N Ta Ta Ta N N N Ta Ta Ta N N N Cu Cu Cu Cu Cu Cu Cu Cu Cu Cu Cu Cu Cu Cu Cu Cu Cu Cu Cu Cu Cu Cu Cu Cu Cu Cu Cu Cu Cu Cu Cu Cu Cu Cu Cu Cu Cu Cu Cu Cu Cu Cu Cu Cu Cu Cu Cu Cu Cu Cu Cu Cu Cu Cu Cu Cu Cu Cu Cu Cu Cu Cu Cu Cu Cu Cu Cu Cu Cu Cu Re", "lowest_form_A": [[-1.68, 2.92, 19.83], [3.37, 0.01, 19.83], [0.84, 1.46, 19.83], [1.68, 2.92, 20.98], [1.68, 0.0, 21.09], [-0.84, 1.46, 21.1], [-4.21, 7.3, 19.83], [0.84, 4.39, 19.83], [-1.69, 5.84, 19.83], [-0.84, 7.3, 20.98], [-0.84, 4.38, 21.09], [-3.37, 5.84, 21.1], [0.85, 7.3, 19.83], [5.9, 4.39, 19.83], [3.37, 5.84, 19.83], [4.21, 7.3, 20.98], [4.21, 4.38, 21.09], [1.68, 5.84, 21.1], [1.68, 2.92, 22.86], [2.97, 0.68, 22.65], [0.45, 0.78, 22.65], [-0.9, 2.92, 22.65], [-0.84, 7.3, 22.86], [0.45, 5.06, 22.65], [-2.08, 5.16, 22.65], [-3.43, 7.3, 22.65], [4.21, 7.3, 22.86], [5.5, 5.06, 22.65], [2.98, 5.16, 22.65], [1.63, 7.3, 22.65], [1.74, 2.85, 12.77], [1.72, -0.07, 12.78], [-0.79, 1.43, 12.8], [-1.65, 2.88, 13.98], [3.41, -0.05, 14.08], [0.87, 1.42, 14.05], [1.71, 2.89, 15.52], [1.71, -0.02, 15.53], [-0.83, 1.44, 15.5], [3.39, 2.9, 16.93], [3.39, -0.02, 16.94], [0.86, 1.44, 16.93], [1.69, 2.91, 18.34], [1.69, -0.01, 18.35], [-0.84, 1.45, 18.34], [-0.81, 7.26, 12.82], [-0.82, 4.35, 12.77], [-3.3, 5.78, 12.8], [-4.18, 7.26, 14.06], [0.86, 4.35, 14.01], [-1.64, 5.8, 14.03], [-0.82, 7.28, 15.5], [-0.82, 4.35, 15.5], [-3.36, 5.81, 15.53], [0.86, 7.28, 16.93], [0.86, 4.36, 16.92], [-1.67, 5.82, 16.93], [-0.84, 7.29, 18.34], [-0.84, 4.37, 18.34], [-3.36, 5.83, 18.35], [4.24, 7.27, 12.83], [4.22, 4.32, 12.8], [1.71, 5.8, 12.78], [0.86, 7.24, 14.03], [5.92, 4.35, 13.96], [3.39, 5.8, 13.98], [4.24, 7.26, 15.51], [4.23, 4.36, 15.5], [1.7, 5.81, 15.5], [5.91, 7.28, 16.92], [5.91, 4.36, 16.92], [3.38, 5.82, 16.92], [4.22, 7.28, 18.34], [4.22, 4.37, 18.34], [1.69, 5.83, 18.34], [2.91, 2.25, 0.85], [4.19, 0.09, 0.82], [1.64, 0.08, 0.77], [0.36, 2.27, 0.83], [-0.92, 1.61, 2.9], [-2.18, 3.8, 2.87], [0.34, 3.81, 2.87], [1.6, 1.61, 2.88], [0.31, 0.96, 4.93], [-0.96, 3.14, 4.94], [1.57, 3.15, 4.93], [2.83, 0.96, 4.94], [1.54, 0.3, 7.0], [0.29, 2.48, 7.0], [2.79, 2.48, 7.03], [4.05, 0.32, 7.0], [0.2, 4.03, 9.01], [1.49, 1.78, 9.17], [-1.07, 1.87, 9.0], [-2.31, 4.04, 9.02], [1.45, 3.45, 10.93], [-0.08, 1.18, 11.03], [-1.09, 3.38, 11.08], [0.38, 6.62, 0.85], [1.66, 4.47, 0.83], [-0.88, 4.46, 0.77], [-2.17, 6.65, 0.83], [-3.45, 5.99, 2.9], [-4.71, 8.18, 2.88], [-2.19, 8.18, 2.87], [-0.93, 5.99, 2.87], [-2.23, 5.33, 4.93], [-3.49, 7.52, 4.94], [-0.97, 7.52, 4.93], [0.3, 5.34, 4.92], [-1.0, 4.68, 6.96], [-2.28, 6.85, 7.0], [0.26, 6.86, 6.99], [1.52, 4.68, 6.98], [-2.26, 8.4, 8.98], [-1.03, 6.19, 9.05], [-3.62, 6.25, 9.17], [-4.82, 8.44, 9.01], [-1.06, 7.69, 11.0], [0.22, 5.54, 11.24], [-2.33, 5.57, 11.06], [-3.5, 8.02, 11.01], [5.44, 6.62, 0.85], [6.71, 4.47, 0.82], [4.17, 4.46, 0.77], [2.88, 6.65, 0.83], [1.61, 5.99, 2.89], [0.34, 8.18, 2.87], [2.86, 8.19, 2.87], [4.13, 5.99, 2.87], [2.83, 5.34, 4.94], [1.57, 7.53, 4.94], [4.09, 7.53, 4.93], [5.35, 5.34, 4.92], [4.06, 4.68, 6.97], [2.79, 6.88, 7.01], [5.31, 6.87, 6.97], [6.59, 4.69, 6.95], [2.78, 8.42, 9.08], [4.04, 6.18, 9.07], [1.49, 6.21, 9.09], [0.21, 8.42, 9.0], [4.03, 7.71, 11.0], [2.74, 5.64, 11.12], [1.44, 7.81, 11.01], [2.63, 1.34, 11.76]], "top_of_the_easiest_route_A": [[-1.68, 2.92, 19.83], [3.37, 0.01, 19.83], [0.84, 1.46, 19.83], [1.68, 2.92, 20.98], [1.68, 0.0, 21.09], [-0.84, 1.46, 21.1], [-4.21, 7.3, 19.83], [0.84, 4.39, 19.83], [-1.69, 5.84, 19.83], [-0.84, 7.3, 20.98], [-0.84, 4.38, 21.09], [-3.37, 5.84, 21.1], [0.85, 7.3, 19.83], [5.9, 4.39, 19.83], [3.37, 5.84, 19.83], [4.21, 7.3, 20.98], [4.21, 4.38, 21.09], [1.68, 5.84, 21.1], [1.68, 2.92, 22.86], [2.97, 0.68, 22.65], [0.45, 0.78, 22.65], [-0.9, 2.92, 22.65], [-0.84, 7.3, 22.86], [0.45, 5.06, 22.65], [-2.08, 5.16, 22.65], [-3.43, 7.3, 22.65], [4.21, 7.3, 22.86], [5.5, 5.06, 22.65], [2.98, 5.16, 22.65], [1.63, 7.3, 22.65], [1.7, 2.94, 12.86], [1.75, -0.01, 12.78], [-0.88, 1.49, 12.8], [-1.66, 2.95, 13.99], [3.38, 0.02, 14.02], [0.84, 1.44, 14.0], [1.69, 2.93, 15.5], [1.69, 0.02, 15.51], [-0.83, 1.47, 15.5], [3.37, 2.93, 16.93], [3.38, 0.01, 16.93], [0.85, 1.47, 16.92], [1.69, 2.93, 18.34], [1.69, 0.01, 18.34], [-0.84, 1.47, 18.34], [-0.82, 7.32, 12.87], [-0.86, 4.42, 12.78], [-3.34, 5.83, 12.79], [-4.17, 7.32, 14.03], [0.83, 4.42, 14.03], [-1.67, 5.87, 14.03], [-0.84, 7.32, 15.53], [-0.83, 4.4, 15.51], [-3.36, 5.86, 15.52], [0.85, 7.31, 16.93], [0.85, 4.39, 16.93], [-1.68, 5.85, 16.93], [-0.84, 7.31, 18.34], [-0.84, 4.38, 18.34], [-3.37, 5.85, 18.35], [4.25, 7.32, 12.87], [4.23, 4.42, 12.78], [1.72, 5.88, 12.79], [0.85, 7.32, 14.02], [5.92, 4.39, 14.01], [3.37, 5.86, 14.02], [4.22, 7.31, 15.51], [4.22, 4.39, 15.51], [1.69, 5.85, 15.51], [5.9, 7.31, 16.92], [5.9, 4.39, 16.93], [3.38, 5.85, 16.93], [4.22, 7.31, 18.34], [4.22, 4.39, 18.34], [1.69, 5.84, 18.34], [2.93, 2.14, 0.84], [4.2, -0.01, 0.84], [1.66, -0.03, 0.77], [0.38, 2.17, 0.83], [-0.88, 1.41, 2.89], [-2.15, 3.59, 2.87], [0.38, 3.6, 2.87], [1.64, 1.4, 2.87], [0.37, 0.65, 4.93], [-0.9, 2.84, 4.93], [1.63, 2.84, 4.94], [2.88, 0.65, 4.95], [1.6, -0.11, 7.0], [0.34, 2.08, 6.98], [2.87, 2.08, 7.02], [4.12, -0.11, 7.01], [0.29, 3.47, 9.08], [1.52, 1.29, 9.09], [-1.02, 1.28, 8.9], [-2.19, 3.54, 9.04], [2.85, 0.53, 11.2], [-0.29, 1.7, 11.02], [0.4, 6.52, 0.84], [1.68, 4.37, 0.84], [-0.87, 4.35, 0.77], [-2.15, 6.54, 0.83], [-3.42, 5.78, 2.9], [-4.67, 7.98, 2.88], [-2.16, 7.97, 2.87], [-0.89, 5.77, 2.87], [-2.17, 5.02, 4.94], [-3.44, 7.22, 4.94], [-0.91, 7.2, 4.92], [0.36, 5.02, 4.94], [-0.92, 4.27, 7.0], [-2.2, 6.44, 7.0], [0.34, 6.45, 7.01], [1.6, 4.28, 7.02], [-2.19, 7.88, 9.03], [-0.96, 5.69, 9.08], [-3.51, 5.68, 9.13], [-4.64, 7.96, 8.99], [-0.89, 7.21, 11.0], [0.29, 4.92, 11.16], [-2.12, 4.95, 11.21], [-3.35, 7.07, 11.13], [5.46, 6.52, 0.83], [6.73, 4.37, 0.84], [4.19, 4.35, 0.77], [2.9, 6.55, 0.83], [1.64, 5.79, 2.9], [0.38, 7.97, 2.87], [2.9, 7.98, 2.87], [4.16, 5.78, 2.86], [2.89, 5.03, 4.94], [1.62, 7.22, 4.94], [4.14, 7.22, 4.92], [5.42, 5.03, 4.9], [4.16, 4.29, 6.96], [2.85, 6.46, 7.01], [5.38, 6.48, 6.94], [6.67, 4.24, 6.93], [2.82, 7.88, 9.09], [4.12, 5.74, 9.04], [1.56, 5.69, 9.15], [0.32, 7.9, 9.04], [4.24, 7.2, 11.0], [5.31, 4.88, 11.14], [2.89, 5.15, 11.2], [1.52, 7.24, 11.21], [1.78, 2.87, 11.03]]}, "notes_on_the_results": {"doubts": ["For Re in place of Cu, with one Cu vacancy, at the interface: in this narrow cell it can travel through its periodic image, by a closed row of displaced atoms or by leaving a part of itself behind, which is no lone defect's route. Such forms, and the hops whose proposed paths do so, were set aside. ", "For Re in place of Cu, with one Cu vacancy, at the interface: in its lowest form the two sides have sheared by 0.4 Å, which one defect couldn't do to a wide interface, so its energy depends on the cell's coverage."]}, "run_times": ["search for forms and paths on the learned potential PET-MAD, 15 runs (107 to 147 atoms): 2 to 2,658 s each on 8 vCPUs (AMD EPYC, AMD EPYC 9755, Intel Xeon).", "search for forms and paths on the learned potential PET-MAD, 3 runs (146 to 148 atoms): 826 to 12,031 s each on 16 vCPUs (AMD EPYC 9755).", "force constants on the learned potential PET-MAD, from which DFT's optimiser starts, 11 runs (146 to 147 atoms): 64 to 244 s each on 8 vCPUs (AMD EPYC 9755).", "r²SCAN relaxations of forms, paths and saddles in the DFT code, 11 runs (146 to 147 atoms): 40 to 262 s each on one H100.", "r²SCAN single point, with a search for lower electronic states, in the DFT code, 16 runs (107 to 147 atoms): 33 to 63 s each on one H100.", "PBEsol stresses of the perfect crystal, for its lattice, in the DFT code (1 atoms): 4 s on 16 vCPUs (AMD EPYC).", "PBEsol single point, with a search for lower electronic states, in the DFT code, 8 runs (107 to 147 atoms): 24 to 35 s each on one H100.", "RPBE stresses of the perfect crystal, for its lattice, in the DFT code (1 atoms): 5 s on 16 vCPUs (AMD EPYC).", "RPBE single point, with a search for lower electronic states, in the DFT code, 8 runs (107 to 147 atoms): 26 to 53 s each on one H100.", "r²SCAN single point, with a search for lower electronic states, in the DFT code (147 atoms): 881 s on 16 vCPUs (AMD EPYC).", "PBEsol single point, with a search for lower electronic states, in the DFT code (147 atoms): 477 s on 16 vCPUs (AMD EPYC).", "RPBE single point, with a search for lower electronic states, in the DFT code (147 atoms): 590 s on 16 vCPUs (AMD EPYC).", "r²SCAN relaxations of forms, paths and saddles in the DFT code, 7 runs (107 to 108 atoms): 451 to 1,151 s each on 16 vCPUs (AMD EPYC 9755, Intel Xeon 6975P-C)."]}